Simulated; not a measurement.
{"formula": "Li2SrCrN3", "space_group": "Pbca", "property": "refractive index and optical absorption", "method": {"name": "r²SCAN by independent particles, moved to HSE06's gap, without excitons, local fields, phonons or spin–orbit coupling", "program": "dft", "known_error": "In our tests on 54 crystals with direct gaps over 1.2 eV, it missed the refractive index measured below the gap by 3% on average, while Abbe numbers were about a quarter too high, and absorption near the edge was often only half the measured."}, "notes": ["The onsets share the error of HSE06's gap. In our tests on eight compounds of Cr, Fe, Co or Ni without moments, HSE06's gap was always wider than the measured one, by 0.5 to 2.3 eV, about as much as it lay above plain r²SCAN's.", "The remaining notes are on the crystal's structure and ground state.", "The gap in r²SCAN is typically 20 to 30% too narrow, by our tests."], "values": {"refractive_index_at_long_wavelengths": 2.41, "electronic_permittivity": 5.79, "refractive_index_at_589_nm": 2.6, "refractive_index_at_589_nm_by_polarisation": {"along a": 2.65, "along b": 2.57, "along c": 2.58}, "birefringence_at_long_wavelengths": 0.109, "birefringence_at_589_nm": 0.074, "abbe_number": null, "onset_of_direct_absorption_at_1_per_μm_eV": 2.44, "onset_above_band_gap_eV": 0.12, "onset_of_direct_absorption_at_10_per_μm_eV": 2.64, "direct_absorption_at_589_nm_per_μm": 0, "efficiency_of_an_ideal_solar_cell_0.5_μm_thick_by_direct_absorption_percent": 13.6}, "structure": {"cell": {"a": 7.322, "b": 10.484, "c": 9.086}, "sites": [["Li", "8c", 0.0953, 0.2204, 0.1155], ["Li", "8c", 0.2095, 0.1843, 0.3779], ["Sr", "8c", 0.0833, 0.5827, 0.6904], ["Cr", "8c", 0.1043, 0.5823, 0.0479], ["N", "8c", 0.0723, 0.6548, 0.2165], ["N", "8c", 0.1029, 0.0956, 0.5672], ["N", "8c", 0.2098, 0.1274, 0.9511]], "relaxed_in": "r²SCAN", "starting_structure": "a measured one from the Crystallography Open Database"}, "ground_state": {"method": "r²SCAN", "program": "dft", "energy_above_hull_meV_per_atom": 0, "magnetic_order": "none"}, "notes_on_the_results": {"notes": ["Every transition is moved up by 1.11 eV, which makes the least direct gap 2.32 eV, as in HSE06. That is also its band gap, to within 0.02 eV.", "The transition across r²SCAN's least direct gap, at Γ, is weak: its Kane energy 2|p|²/m is 0.04 eV, as a mean over polarisations (0.00 along a, 0.00 along b and 0.12 along c). The first transition at that point whose mean Kane energy is 1 eV or more lies 1.72 eV higher.", "Some polarisation reaches 1 per μm at 2.33 eV, and at 2.55 eV all of them do, a spread of 0.23 eV. By axis, it is first reached at 2.55 eV along a, 2.43 eV along b and 2.33 eV along c. In between, the strongest absorption falls back to 1.7 per μm, at 2.44 eV.", "Up to 9 eV, the mean ε₂, smoothed by 0.1 eV, has 6 peaks, of which the lowest in energy and the most prominent are 1.3 at 2.7 eV, 5.5 at 4.0 eV, 6.8 at 4.9 eV and 7.5 at 7.4 eV.", "The mean index rises by 0.2849 from 656 to 486 nm, for an Abbe number of 5.6, which doesn't count, since the crystal absorbs at or near those wavelengths.", "Sunlight (AM1.5G) offers 8.8 mA/cm² above the band gap of 2.31 eV, of which a film 500 nm thick on a mirror, with no reflection at its front, absorbs 7.4. With only the radiative loss of a perfect absorber with that gap, a film's efficiency would be 13.6%."]}, "run_times": {"this_property": ["HSE06 single point with band energies (56 atoms, 24 k-points, bands at 5 k-points): 57 s on 32 vCPUs (AMD EPYC).", "r²SCAN single point with independent-particle optics (56 atoms, 24 k-points, 12-point k-mesh for the optics, 415 bands, k·p interpolation between the k-points): 92 s on 16 vCPUs (AMD EPYC).", "r²SCAN single point with independent-particle optics (56 atoms, 24 k-points, 1 k-point for the optics, 150 empty bands): 34 s on 16 vCPUs (AMD EPYC).", "Together these used 64 vCPU-minutes."]}}